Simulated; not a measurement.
{"formula": "CdFe2PaO6", "space_group": "P1", "property": "relaxed structure and formation energy", "method": {"name": "r²SCAN+U (U = 2.5 eV on Fe)", "program": "dft", "known_error": "On oxides and halides with a U in our tests, it missed measured formation enthalpies by 0.03 eV per atom and volumes by 1% on average."}, "notes": ["The values with spin–orbit coupling rest on a further run, with no atom moved and the spins started along c. All the others leave it out. With Pa to Cm we haven't tested the coupling's effect on the formation energy against measurement, and it can differ much between functionals and between programs.", "The hull is built from a list of measured and predicted phases of these elements, in the same method. Most of those were relaxed by a learned potential and then loosely by DFT, which in a few left the potential's cell as it was.", "The energies of the metals with a U, and of O₂, F₂ and Cl₂, each have a shift that is fitted to measured formation enthalpies.", "A label such as Fe1 counts that element's sites, in the structure's order.", "The formation energy is relative to hcp Cd, Fe's fitted energy, tetragonal Pa and O₂'s fitted energy.", "Our list of phases has no other structure of this formula, so none was compared.", "Few compounds of Pa have been made, so a missing competing phase is likelier than usual.", "Protactinium has no stable isotope, so this crystal is radioactive.", "In our tests on oxides, the gap in r²SCAN with a U missed measured ones by 0.5 eV on average, and was about as often too wide as too narrow.", "r²SCAN+U can choose the wrong magnetic order, or give one to a crystal that really has none."], "caution": "Some of these results are doubtful; see the notes after them.", "structure": {"cell": {"a": 5.464, "b": 5.479, "c": 5.675, "alpha": 91.34, "beta": 117.64, "gamma": 119.37}, "sites": [["Cd", "1a", 0, 0, 0], ["Fe", "1a", 0.4375, 0.2172, 0.6527], ["Fe", "1a", 0.4502, 0.722, 0.1724], ["Pa", "1a", 0.0221, 0.5102, 0.5322], ["O", "1a", 0.274, 0.8322, 0.3665], ["O", "1a", 0.2812, 0.9385, 0.8457], ["O", "1a", 0.5038, 0.5699, 0.8555], ["O", "1a", 0.5387, 0.4316, 0.3762], ["O", "1a", 0.907, 0.3379, 0.844], ["O", "1a", 0.9461, 0.1009, 0.3745]], "relaxed_in": "r²SCAN+U (U = 2.5 eV on Fe)", "before_relaxation": {"source": "a calculated one from the Alexandria database", "space_group": "P1", "cell": {"a": 5.439, "b": 5.458, "c": 5.727, "alpha": 91.24, "beta": 117.12, "gamma": 119.48}, "sites": [["Cd", "1a", 0, 0, 0], ["Fe", "1a", 0.4275, 0.2111, 0.6387], ["Fe", "1a", 0.4608, 0.7258, 0.1838], ["Pa", "1a", 0.0347, 0.5157, 0.5505], ["O", "1a", 0.2887, 0.8428, 0.3831], ["O", "1a", 0.2918, 0.9477, 0.8501], ["O", "1a", 0.5065, 0.5642, 0.8589], ["O", "1a", 0.5429, 0.434, 0.3909], ["O", "1a", 0.9019, 0.3396, 0.848], ["O", "1a", 0.958, 0.0999, 0.3894]]}}, "values": {"formation_energy_eV_per_atom": -2.318, "energy_above_hull_meV_per_atom": 83, "band_gap_eV": 1.35, "gap_is_direct": false, "least_direct_gap_eV": 1.93, "density_g_per_cm3": 7.38, "volume_Å3_per_atom": 12.41, "magnetic_order": "ferrimagnetic", "kind_of_order_is_decided_in_this_method": true, "net_moment_μB_per_formula_unit": 1.0, "formation_energy_with_spin_orbit_eV_per_atom": -2.328, "band_gap_with_spin_orbit_eV": 1.35, "dimensions_of_bonding": 3, "is_polar": true, "nearest_neighbours_Å": {"Fe–O": 1.98, "Pa–O": 2.15, "Cd–O": 2.23}, "neighbours": {"Cd": "6 O at 2.23 to 2.44 Å [CdO₆ octahedron, angles 72 to 112°]", "Fe1": "6 O at 1.98 to 2.13 Å [FeO₆ octahedron, angles 84 to 100°]", "Fe2": "6 O at 2.01 to 2.30 Å [FeO₆ octahedron, uneven bonds, angles 78 to 102°]", "Pa": "6 O at 2.15 to 2.25 Å [PaO₆ octahedron, angles 77 to 109°]", "O1, O3, O4 and O6": "2 Fe at 2.00 to 2.16 Å, 1 Pa at 2.15 to 2.25 Å and 1 Cd at 2.27 to 2.44 Å", "O2 and O5": "2 Fe (1 at 1.98 and 1 at 2.30 Å), 1 Pa at 2.21 to 2.22 Å and 1 Cd at 2.23 to 2.25 Å"}, "shortest_distances_of_other_pairs_Å": {"Fe–Pa": 3.05, "Cd–Fe": 3.1, "Cd–Pa": 3.81, "Fe–Fe": 3.85}, "lowest_mixture_of_other_formulas": [{"formula": "Fe3O4", "space_group": "Imma", "share_of_atoms": 0.467, "formation_energy_eV_per_atom": -1.65, "structure_is_from": "the Materials Project"}, {"formula": "CdPa2O6", "space_group": "Immm", "share_of_atoms": 0.45, "formation_energy_eV_per_atom": -3.429, "structure_is_by_analogy": true}, {"formula": "CdO", "space_group": "Fm-3m", "share_of_atoms": 0.067, "formation_energy_eV_per_atom": -1.331, "structure_is_from": "the Materials Project"}, {"formula": "Cd", "share_of_atoms": 0.017}], "energy_above_that_mixture_meV_per_atom": 83}, "notes_on_the_results": {"notes": ["DFT reaches this structure both by itself and after a learned potential has taken the relaxation's first steps. No distortion of lower symmetry was looked for, except any that an order of spins or orbitals brings, so the crystal may be unstable against one.", "Through its 6 O, Cd shares a face with 1 Fe, edges with 3 Fe, and corners with 3 Fe and 6 Pa. Through its 6 O, Fe1 shares a face with 1 Cd, edges with 3 Pa, and corners with 3 Cd and 6 Fe (Fe–O–Fe 137 to 143°). Through its 6 O, Fe2 shares a face with 1 Pa, edges with 3 Cd, and corners with 6 Fe (Fe–O–Fe 137 to 143°) and 3 Pa. Through its 6 O, Pa shares a face with 1 Fe, edges with 3 Fe, and corners with 6 Cd and 3 Fe.", "Occupations of the d shells' natural orbitals, out of 1 for each spin, with U = 2.5 eV on Fe: Fe1, majority 1.00 × 3, 0.99 × 2 and minority 0.27, 0.26, 0.10 × 2, 0.09; Fe2, majority 1.00 × 2, 0.99 × 2, 0.98 and minority 0.97, 0.13, 0.09, 0.04 × 2.", "The electrons with a U may settle in several states, and this is the lowest that a search found in this cell.", "The band gap runs from the top of the valence bands at the zone-boundary point k = (0.5, 0, −0.5) in the majority spin to the bottom of the conduction bands at the zone-boundary point k = (0.5, 0, 0) in the other. The least direct gap within one spin lies at Γ. Here k is in the reciprocal axes of the conventional cell."]}, "run_times": {"relaxation_and_ground_state": ["The learned potential PET-OMat, first guess at the structure, which DFT may not use (10 atoms): 12 s on 4 vCPUs (AMD EPYC).", "r²SCAN+U single point, 12 runs (10 atoms): from 31 s (80 k-points, light settings) to 12 min (100 k-points, spin-polarised) on 4 vCPUs (Intel Xeon), summing to 34 min.", "r²SCAN+U single point, 14 runs (20 atoms, 40 k-points, spin-polarised, light settings): 8 to 50 s each on 16 vCPUs, summing to 5.4 min.", "r²SCAN+U search for the lowest filling of the orbitals, 3 runs (10 atoms, 3×3×3 k-mesh, spin-polarised, light settings): 31 to 56 s each on 4 vCPUs (Intel Xeon), summing to 2.4 min.", "r²SCAN+U relaxation, 5 runs (10 atoms, spin-polarised): from 2.3 min (7×7×7 k-mesh, 2 steps) to 6.5 min (80 k-points, 16 steps) on 16 vCPUs (Intel Xeon), summing to 21 min.", "r²SCAN+U single point with band energies, 2 runs (10 atoms, 7×7×7 k-mesh, spin-polarised): 83 s (bands at 261 k-points) and 1.7 min (bands at 59 k-points) on 16 vCPUs (Intel Xeon).", "r²SCAN+U single point with band energies (10 atoms, 48 k-points, bands at 16 k-points, spin-polarised): 75 s on 4 vCPUs (Intel Xeon).", "r²SCAN+U+SOC single point with band energies (10 atoms, 48 k-points, bands at 16 k-points): 76 s on 16 vCPUs (Intel Xeon).", "Together these used 11 vCPU-hours."]}}